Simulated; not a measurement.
{"formula": "YZr4N4", "space_group": "I4/m", "property": "surface energy and work function", "of": {"face": "(1 0 0)", "terminations": ["Y, with ZrN at 0.79 Å beneath it as cut", "ZrN, with ZrN at 0.61 Å and ZrN at 1.52 Å beneath it as cut"]}, "method": {"name": "r²SCAN on a slab", "program": "dft", "known_error": "In our r²SCAN tests, work functions were 0.2 eV too low on average and up to 0.7 (37 faces of 16 crystals), and five elements' mean surface energies within 21% of measurement; compounds' are untested."}, "notes": ["The surface stress is rough: in our test on one face of a metal, it went from 0.8 to 1.9 N/m with the mesh and the thickness.", "The cut breaks 23.6 Zr–Zr (3.20 to 3.51 Å), 17.7 Y–Zr (3.20 to 3.38 Å), 11.8 Zr–N (2.21 to 2.34 Å) and 5.9 Y–N (2.41 Å) bonds per nm², for the two new faces together.", "The slab's two sides differ, so its energy and stress are their means, and any pair of numbers is in the order of the terminations.", "The slab is bare and stoichiometric. A learned potential (PET-OMat) chose its cut and starting positions, from which r²SCAN relaxed it, with its middle held. A reconstruction may have been missed, and no other thickness was tried."], "structure": {"cell": {"a": 7.426, "c": 4.574}, "sites": [["Y", "2a", 0, 0, 0], ["Zr", "8h", 0.1847, 0.3888, 0], ["N", "8h", 0.1014, 0.6922, 0]], "relaxed_in": "r²SCAN", "starting_structure": "a calculated one from the Alexandria database", "slab": {"atoms": 27, "thickness_A": 11.1, "surface_cell": {"a": 4.57, "b": 7.43, "gamma": 90.0}}}, "values": {"mean_surface_energy_J_per_m2": 1.9, "work_function_eV": [2.57, 2.77], "mean_tensile_surface_stress_averaged_over_directions_N_per_m": 2.7, "outer_atoms_move_out_from_slab_middle_A": [{"Y": 0.07}, {"Zr": -0.14, "N": -0.12}]}, "ground_state": {"method": "r²SCAN", "program": "dft", "energy_above_hull_meV_per_atom": 37, "magnetic_order": "none"}, "notes_on_the_results": {"notes": ["Another cut of this face gives 1.86 J/m²."]}, "run_times": {"this_property": ["The learned potential PET-OMat, first guess at the structure, which DFT may not use (9 atoms): 7 s on 4 vCPUs (Intel Xeon).", "The learned potential PET-OMat, screening and relaxations of candidate slabs, 3 runs (at most 112 atoms): from 49 s (1 face) to 2.2 min (14 faces) on 16 vCPUs, summing to 3.9 min.", "r²SCAN relaxation in a fixed cell (45 atoms, 32 k-points, cell with vacuum, 7 steps): 67 s on 16 vCPUs (AMD EPYC).", "r²SCAN single point (45 atoms, 60 k-points, cell with vacuum): 70 s on 16 vCPUs (AMD EPYC).", "r²SCAN single point, 3 runs: from 1.9 min (18 atoms, 936 k-points) to 3.1 min (9 atoms, 1,680 k-points) on 4 vCPUs, summing to 7.5 min.", "r²SCAN relaxation in a fixed cell, 4 runs (cell with vacuum): from 40 s (27 atoms, 40 k-points, 6 steps) to 85 s (54 atoms, 24 k-points, 7 steps) on 16 vCPUs (AMD EPYC), summing to 4.0 min.", "r²SCAN single point, 4 runs (cell with vacuum): from 49 s (27 atoms, 144 k-points) to 67 s (54 atoms, 72 k-points) on 16 vCPUs (AMD EPYC), summing to 3.9 min.", "r²SCAN single point, 2 runs (9 atoms): 2.0 min (1,872 k-points) and 2.4 min (1,728 k-points) on 4 vCPUs (Intel Xeon).", "Together these used 4.5 vCPU-hours.", "These runs were for 5 cuts of its faces together."]}}